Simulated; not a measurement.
{"formula": "Rb3Sc(PO4)2", "space_group": "P-3m1", "property": "phonon spectrum", "method": {"name": "harmonic phonons by finite displacements in r²SCAN", "program": "Our DFT code for the forces and phonopy 4.13 for the interpolation, with our own scripts for the force constants and sums", "known_error": "In our tests of r²SCAN, 11 of 136 crystals with a measured structure had an imaginary mode, and in 7 crystals whose lowest mode was at 20i to 73i cm⁻¹, VASP's lay within 9 cm⁻¹ of it."}, "notes": ["The force constants are from frozen waves at 4 distinct wavevectors, on a superlattice that is at least 11 Å across.", "The LO–TO splitting is from Born charges and ε∞ found by perturbation theory in our DFT code with r²SCAN.", "The optical frequencies at Γ are without the shift of the longitudinal modes.", "The zone's boundary is listed only where a wave doubles the cell.", "The dispersion's lines are in the reciprocal axes of the conventional cell, and run from Γ up to the wave that doubles the primitive cell. A point with * is interpolated, which is least sure for the lowest branches, and can make a real mode imaginary. At ζ = 0 the longitudinal modes have their shift for that direction. A mode with * that lies below the lowest calculated one may be the interpolation's own error.", "A negative frequency is an imaginary one.", "The remaining notes are on the crystal's structure and ground state.", "The gap in r²SCAN is typically 20 to 30% too narrow, by our tests."], "caution": "Some of these results are doubtful; see the notes after them.", "structure": {"cell": {"a": 5.53, "c": 8.039}, "sites": [["Rb", "1a", 0, 0, 0], ["Rb", "2d", "1/3", "2/3", 0.2427], ["Sc", "1b", 0, 0, 0.5], ["P", "2d", "1/3", "2/3", 0.7128], ["O", "2d", "1/3", "2/3", 0.9017], ["O", "6i", 0.1807, 0.8193, 0.6483]], "relaxed_in": "r²SCAN", "starting_structure": "a calculated one, made by putting other elements into a structure from the Materials Project or the Crystallography Open Database and relaxing it with the learned potential PET-OMat"}, "values": {"has_imaginary_modes": true, "most_imaginary_frequency_cm-1": -46, "most_imaginary_at": "A", "highest_frequency_cm-1": 1154, "optical_frequencies_at_gamma_cm-1": [-22, -22, 53, 53, 67, 86, 105, 126, 126, 130, 130, 160, 160, 172, 188, 188, 229, 231, 279, 279, 346, 387, 387, 420, 420, 527, 546, 575, 575, 585, 585, 963, 963, 970, 970, 976, 999, 1079, 1139], "highest_longitudinal_frequency_at_gamma_cm-1": 1154, "frequencies_at_zone_boundary_cm-1": {"A": [-46, -46, 40, 40, 50, 50, 76, 83, 87, 98, 112, 112, 146, 146, 164, 164, 172, 181, 181, 229, 241, 280, 280, 388, 388, 390, 419, 419, 543, 545, 575, 575, 586, 586, 963, 963, 970, 970, 988, 1000, 1139, 1154], "M": [-24, 42, 54, 55, 62, 78, 86, 86, 105, 115, 121, 135, 159, 160, 161, 172, 184, 208, 223, 246, 258, 258, 276, 321, 379, 411, 412, 413, 529, 539, 571, 589, 595, 600, 963, 972, 974, 974, 986, 1083, 1097, 1129], "L": [32, 40, 44, 57, 74, 79, 81, 88, 111, 119, 120, 126, 147, 159, 164, 180, 183, 216, 219, 241, 258, 260, 275, 313, 381, 410, 410, 418, 527, 537, 572, 588, 592, 601, 963, 972, 974, 976, 985, 1083, 1093, 1134]}, "dispersion_cm-1": {"(ζ, 0, 0)": {"ζ = 0": [-22, -22, 0, 0, 0, 53, 61, 67, 86, 105, 126, 126, 130, 141, 160, 162, 172, 188, 188, 229, 231, 279, 346, 363, 387, 416, 420, 420, 527, 546, 575, 575, 585, 588, 963, 963, 970, 976, 999, 1079, 1089, 1139], "ζ = 1/4*": [29, 31, 49, 52, 60, 71, 73, 83, 92, 105, 108, 136, 138, 154, 157, 176, 177, 200, 204, 217, 240, 281, 306, 352, 383, 407, 416, 419, 525, 545, 570, 588, 590, 595, 962, 971, 972, 976, 988, 1080, 1096, 1133], "ζ = 1/2": [-24, 42, 54, 55, 62, 78, 86, 86, 105, 115, 121, 135, 159, 160, 161, 172, 184, 208, 223, 246, 258, 258, 276, 321, 379, 411, 412, 413, 529, 539, 571, 589, 595, 600, 963, 972, 974, 974, 986, 1083, 1097, 1129]}, "(ζ, ζ, 0)": {"ζ = 0": [-22, -22, 0, 0, 0, 53, 61, 67, 86, 105, 126, 126, 130, 141, 160, 162, 172, 188, 188, 229, 231, 279, 346, 363, 387, 416, 420, 420, 527, 546, 575, 575, 585, 588, 963, 963, 970, 976, 999, 1079, 1089, 1139], "ζ = 1/3*": [-48, 42, 42, 52, 80, 80, 96, 96, 108, 108, 125, 125, 164, 164, 186, 191, 197, 197, 232, 234, 234, 259, 298, 298, 385, 403, 403, 419, 531, 531, 576, 578, 604, 604, 968, 968, 976, 984, 984, 1091, 1091, 1120], "ζ = 1/2": [-24, 42, 54, 55, 62, 78, 86, 86, 105, 115, 121, 135, 159, 160, 161, 172, 184, 208, 223, 246, 258, 258, 276, 321, 379, 411, 412, 413, 529, 539, 571, 589, 595, 600, 963, 972, 974, 974, 986, 1083, 1097, 1129]}, "(0, 0, ζ)": {"ζ = 0": [-22, -22, 0, 0, 0, 53, 53, 76, 86, 126, 126, 130, 130, 139, 160, 160, 172, 188, 188, 229, 231, 279, 279, 387, 387, 393, 420, 420, 543, 546, 575, 575, 585, 585, 963, 963, 970, 970, 988, 999, 1139, 1154], "ζ = 1/4*": [-38, -38, 25, 25, 44, 54, 54, 77, 89, 116, 116, 124, 141, 141, 161, 161, 172, 185, 185, 229, 236, 279, 279, 387, 387, 392, 419, 419, 543, 546, 575, 575, 585, 585, 963, 963, 970, 970, 988, 999, 1139, 1154], "ζ = 1/2": [-46, -46, 40, 40, 50, 50, 76, 83, 87, 98, 112, 112, 146, 146, 164, 164, 172, 181, 181, 229, 241, 280, 280, 388, 388, 390, 419, 419, 543, 545, 575, 575, 586, 586, 963, 963, 970, 970, 988, 1000, 1139, 1154]}}, "density_of_states": {"bin_width_cm-1": 100, "percent_of_modes": [19, 22, 12, 6, 7, 12, 2, 0, 0, 12, 4, 3], "percent_imaginary": 1.1}, "mean_frequency_cm-1": null, "zero_point_energy_meV_per_atom": null, "vibrational_entropy_J_per_K_mol_atoms": null, "isochoric_heat_capacity_J_per_K_mol_atoms": null}, "ground_state": {"method": "r²SCAN", "program": "our DFT code", "energy_above_hull_meV_per_atom": 0, "magnetic_order": "none"}, "notes_on_the_results": {"notes": ["There are imaginary modes at 3 of the 4 wavevectors that were calculated. The lowest calculated mode is 46i cm⁻¹ at A. It has 77% of its kinetic energy on O and 21% on Rb. O moves furthest. So the crystal would distort at 0 K, unless zero-point motion prevents it. Heat can make such a structure stable, which harmonic phonons can't show.", "The sums over the modes don't count as values, since they need every mode to be real. With every imaginary mode, which is 1.1% of all, taken as a real one of the same size, the sums over the zone give a mean frequency of 399 cm⁻¹, a zero-point energy of 74.2 meV per atom, and at 298 K an entropy of 24.7 and a heat capacity of 18.1 J/(K·mol of atoms). The lowest gap in the spectrum runs from 424 to 523 cm⁻¹."]}, "run_times": {"this_property": ["Our DFT code, r²SCAN single point, 15 runs (14 atoms, 4×4×4 k-mesh): 16 to 36 s each on 4 vCPUs (Intel Xeon), summing to 7.8 min.", "Our DFT code, r²SCAN single point, 34 runs (28 atoms, 32 k-points): 8 to 24 s each on 16 vCPUs, summing to 8.9 min.", "Our DFT code, r²SCAN DFPT permittivity and Born charges with their ground state (14 atoms, 48 k-points, further k-points of its own for the field's response): 10 s on 16 vCPUs (Intel Xeon).", "phonopy, phonon spectrum and thermal properties from given force constants (14 atoms): 11 s on 4 vCPUs (Intel Xeon).", "phonopy, phonon density of states from given force constants (14 atoms): 5 s on 4 vCPUs (Intel Xeon).", "phonopy, phonon dispersion from given force constants (14 atoms): 2 s on 4 vCPUs (Intel Xeon).", "Together these used 3.0 vCPU-hours."]}}